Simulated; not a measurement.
{"formula": "BiHfTaO6", "space_group": "P-31c", "property": "relaxed structure and formation energy", "method": {"name": "r²SCAN", "program": "dft", "known_error": "On oxides and halides in our tests, it missed measured formation enthalpies by 0.07 eV per atom and volumes by 1% on average. Its competing phases and elements may have used one too. Put on one zero, their energies agreed within 0.13 meV per atom in nine of ten, but about one magnetic run in fifty ended in another state."}, "notes": ["A learned potential took the relaxation's first steps, and DFT finished it. No distortion of lower symmetry was looked for, except any that an order of spins or orbitals brings, so the crystal may be unstable against one.", "The values with spin–orbit coupling rest on a further run, with no atom moved. All the others leave it out. In our tests on four compounds of Pb, formation energies lay 0.12 eV per atom below measured enthalpies on average without the coupling, and 0.03 below with it.", "The hull is built from a list of measured and predicted phases of these elements, in the same method. Most of those were relaxed by a learned potential and then loosely by DFT, which in a few left the potential's cell as it was.", "In our tests the cohesive energies of 22 transition metals missed by 0.4 eV per atom on average, and a compound carries its elements' errors in proportion.", "Without spin–orbit coupling, which lowers free atoms of Tl, Pb, Bi and Po, the cohesive energy is too high.", "Our list of phases has no other structure of this formula, so none was compared.", "With spin–orbit coupling a gap in r²SCAN is usually too narrow, so it needn't be nearer the real one than the gap without."], "values": {"formation_energy_eV_per_atom": -2.815, "energy_above_hull_meV_per_atom": 70, "cohesive_energy_eV_per_atom": 6.55, "band_gap_eV": 2.82, "gap_is_direct": false, "least_direct_gap_eV": 3.38, "density_g_per_cm3": 8.93, "volume_Å3_per_atom": 13.73, "magnetic_order": "none", "formation_energy_with_spin_orbit_eV_per_atom": -2.751, "band_gap_with_spin_orbit_eV": 2.26, "least_direct_gap_with_spin_orbit_eV": 2.53, "dimensions_of_bonding": 3, "is_polar": false, "nearest_neighbours_Å": {"Ta–O": 1.99, "Hf–O": 2.08, "Bi–O": 2.39}, "neighbours": {"Bi": "6 O at 2.39 Å [BiO₆ octahedron]", "Hf": "6 O at 2.08 Å [HfO₆ octahedron, angles 78 to 95°]", "Ta": "6 O at 1.99 Å [TaO₆ octahedron, angles 82 to 93°]", "O": "1 Ta at 1.99 Å, 1 Hf at 2.08 Å (Ta–O–Hf 100°) and 1 Bi at 2.39 Å"}, "shortest_distances_of_other_pairs_Å": {"Hf–Ta": 3.12, "Bi–Hf": 3.96, "Bi–Ta": 3.96}, "lowest_mixture_of_other_formulas": [{"formula": "BiTaO4", "space_group": "Pnna", "share_of_atoms": 0.667, "formation_energy_eV_per_atom": -2.427, "structure_is_from": "the Materials Project"}, {"formula": "HfO2", "space_group": "P2_1/c", "share_of_atoms": 0.333, "formation_energy_eV_per_atom": -3.802, "structure_is_from": "the Materials Project"}], "energy_above_that_mixture_meV_per_atom": 70}, "structure": {"cell": {"a": 5.396, "c": 9.802}, "sites": [["Bi", "2b", 0, 0, 0], ["Hf", "2c", "1/3", "2/3", 0.25], ["Ta", "2d", "2/3", "1/3", 0.25], ["O", "12i", 0.0123, 0.3704, 0.6392]], "relaxed_in": "r²SCAN", "before_relaxation": {"source": "a calculated one from the Alexandria database", "space_group": "P-31c", "cell": {"a": 5.427, "c": 9.907}, "sites": [["Bi", "2b", 0, 0, 0], ["Hf", "2c", "1/3", "2/3", 0.25], ["Ta", "2d", "2/3", "1/3", 0.25], ["O", "12i", 0.011, 0.3692, 0.6397]]}}, "notes_on_the_results": {"notes": ["Through its 6 O, Bi shares corners with 6 Hf and 6 Ta. Through its 6 O, Hf shares edges with 3 Ta, and corners with 6 Bi. Through its 6 O, Ta shares edges with 3 Hf, and corners with 6 Bi.", "The formation energy is relative to rhombohedral Bi, hcp Hf, bcc Ta and O₂ molecules.", "No moments survive from a start with parallel spins.", "The band gap is indirect, from Γ to M. The least direct gap lies at Γ.", "Without spin–orbit coupling, a wide gap in r²SCAN of an oxide of Bi is typically within about 10% of the measured edge of absorption."]}, "run_times": {"relaxation_and_ground_state": ["The learned potential PET-MAD, first guess at the structure, which DFT may not use (18 atoms): 12 s on 4 vCPUs (Intel Xeon).", "r²SCAN single point, 3 runs (18 atoms): from 11 s (32 k-points) to 22 s (196 k-points) on 4 vCPUs (AMD EPYC), summing to 54 s.", "r²SCAN relaxation (18 atoms, 48 k-points, 5 steps): 21 s on 4 vCPUs (AMD EPYC).", "r²SCAN single point with band energies (18 atoms, 48 k-points, bands at 52 k-points): 8 s on 16 vCPUs (AMD EPYC).", "r²SCAN single point with band energies (18 atoms, 48 k-points, bands at 9 k-points): 12 s on 4 vCPUs (AMD EPYC).", "r²SCAN+SOC single point with band energies, 2 runs (18 atoms, 32 k-points): 11 s (bands at 10 k-points) and 12 s (with a search for the band edges over many further k-points) on 16 vCPUs (AMD EPYC).", "Together these used 15 vCPU-minutes."]}}